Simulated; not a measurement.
{"formula": "Ti3Ge", "space_group": "I-4", "property": "pair of antisites", "of": {"defect": "Ge and Ti on each other's sites", "charge": 0}, "method": {"name": "r²SCAN supercell, relaxed in a fixed cell", "program": "dft", "known_error": "It wasn't checked against measurement; in seven tests a larger cell changed it by up to 0.34 eV, and may change it by more where the two atoms aren't neighbours or leave their sites."}, "notes": ["Those differ slightly, which adds to the error of any difference between the runs, and can by itself fail a check.", "Two nearby atoms of unlike elements, from among Ge and Ti, were exchanged in an antiferromagnetic supercell of 48 atoms that repeats every 10.2 Å, and all atoms were relaxed in the fixed cell.", "An element's sites are numbered in the order in which the structure lists them.", "The remaining notes are on the crystal's structure and ground state.", "A real form can lie above another if it is made at high pressure or temperature. DFT can also misrank two forms, as r²SCAN puts rutile above anatase, and hcp Co above bcc."], "caution": "The crystal's structure or ground state is in some doubt; see the notes after the results.", "values": {"energy_to_exchange_two_nearby_atoms_eV": 2.16}, "structure": {"cell": {"a": 10.205, "c": 5.143}, "sites": [["Ti", "8g", 0.0281, 0.1449, 0.2312], ["Ti", "8g", 0.0833, 0.6073, 0.0357], ["Ti", "8g", 0.1843, 0.7172, 0.4933], ["Ge", "8g", 0.037, 0.2081, 0.7262]], "relaxed_in": "r²SCAN", "starting_structure": "a calculated one from the Materials Project"}, "ground_state": {"method": "r²SCAN", "program": "dft", "energy_above_hull_meV_per_atom": 16, "magnetic_order": "antiferromagnetic", "kind_of_order_is_decided_in_this_method": false}, "notes_on_the_results": {"notes": ["The cheapest pair is Ge–Ti2 (2.62 Å), whose exchange takes 2.16 eV.", "The mean distance to the atoms that were nearest to each site goes from 2.66 to 2.75 Å with Ti on Ge's site (8 Ti and 1 Ge, which end at 2.58 to 2.94 Å) and from 2.74 to 2.71 Å with Ge on Ti2's site (3 Ti and 1 Ge, which end at 2.62 to 2.82 Å).", "The exchanged atoms' moments: Ti +0.3 μB, against +0.4 on its own site. Each is counted in a sphere whose size follows the atom's shortest bond, so part of a change can come from that. It has a net moment of 0.09 μB.", "A learned potential (PET-OMat) gave DFT its first guesses, and found no other low minimum by pushing the atoms around this pair, leaving aside any in which it goes back. Also relaxed: Ge–Ti2 (2.75 Å), 0.10 eV higher; Ge–Ti3 (2.58 Å), 0.14 eV higher; Ge–Ti3 (2.67 Å), 0.18 eV higher; Ge–Ti3 (2.76 Å), 0.43 eV higher. Part of that comparison is only on the relaxation's coarser k-points. Further pairs were relaxed only with that potential, which puts Ge–Ti1 (2.62 Å), Ge–Ti1 (2.66 Å) and Ge–Ti1 (2.68 Å) higher, though it can misrank them.", "The remaining notes are on the crystal's structure and ground state.", "Another structure of this formula, one built by analogy in space group P4_2/n, lies 10 meV per atom below the crystal.", "The magnetic order is undecided, since the lowest states are too close to rank with confidence. DFT often gives a metal weak moments that the real one lacks, so this one's may not be real."]}, "run_times": {"this_property": ["The learned potential PET-OMat, relaxations of a supercell with an antisite pair (48 atoms, 8 defect positions): 26 s on 16 vCPUs (AMD EPYC).", "r²SCAN relaxation in a fixed cell, 6 runs (48 atoms, 3×3×3 k-mesh, spin-polarised): from 5.9 min (5 steps) to 17 min (8 steps) on 16 vCPUs (AMD EPYC), summing to 51 min.", "r²SCAN single point, 11 runs (spin-polarised): from 33 s (16 atoms, 81 k-points) to 5.0 min (16 atoms, 600 k-points) on 16 vCPUs (AMD EPYC), summing to 34 min.", "r²SCAN single point, 3 runs (48 atoms, 200 k-points, spin-polarised): 7.6 to 22 min each on 32 vCPUs, summing to 38 min.", "r²SCAN single point (48 atoms, 3×3×3 k-mesh, spin-polarised): 6.3 min on 16 vCPUs (AMD EPYC).", "Together these used 45 vCPU-hours.", "Its runs, timed or not, include those on the perfect crystal."]}}